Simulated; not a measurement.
{"formula": "CaLa2CoO6", "space_group": "P2_1/c", "property": "relaxed structure and formation energy", "method": {"name": "r²SCAN+U (U = 2.3 eV on Co)", "program": "dft", "known_error": "On oxides and halides with a U in our tests, it missed measured formation enthalpies by 0.03 eV per atom and volumes by 1% on average. Its competing phases and elements may have used any of our builds. Put on one zero, their energies agreed within 0.13 meV per atom in nine of ten, but about one magnetic run in fifty ended in another state."}, "notes": ["A learned potential took the relaxation's first steps, and DFT finished it. No distortion of lower symmetry was looked for, except any that an order of spins or orbitals brings, so the crystal may be unstable against one.", "The hull is built from a list of measured and predicted phases of these elements, in the same method. Most of those were relaxed by a learned potential and then loosely by DFT, which in a few left the potential's cell as it was.", "The energies of the metals with a U, and of O₂, F₂ and Cl₂, each have a shift that is fitted to measured formation enthalpies.", "A label such as O1 counts that element's sites, in the structure's order.", "The formation energy is relative to fcc Ca, double hcp La, Co's fitted energy and O₂'s fitted energy.", "In our tests on oxides, the gap in r²SCAN with a U missed measured ones by 0.5 eV on average, and was about as often too wide as too narrow.", "r²SCAN+U can choose the wrong magnetic order, or give one to a crystal that really has none."], "caution": "Some of these results are doubtful; see the notes after them.", "values": {"formation_energy_eV_per_atom": -2.868, "energy_above_hull_meV_per_atom": 36, "band_gap_eV": 1.97, "gap_is_direct": false, "least_direct_gap_eV": 2.04, "density_g_per_cm3": 6.1, "volume_Å3_per_atom": 12.87, "magnetic_order": "ferromagnetic", "kind_of_order_is_decided_in_this_method": false, "net_moment_μB_per_formula_unit": 1.0, "dimensions_of_bonding": 3, "is_polar": false, "nearest_neighbours_Å": {"Co–O": 1.88, "Ca–O": 2.24, "La–O": 2.42}, "neighbours": {"Ca": "6 O (2 at 2.24 and 4 at 2.25 Å) [CaO₆ octahedron, angles 87 to 93°]", "La": "8 O at 2.42 to 2.88 Å [2 more O at 3.28 to 3.33 Å]", "Co": "6 O (2 at 1.88 and 4 at 1.90 Å) [CoO₆ octahedron]", "O1": "1 Co at 1.90 Å, 1 Ca at 2.25 Å and 2 La at 2.42 and 2.51 Å", "O2": "1 Co at 1.88 Å, 1 Ca at 2.24 Å and 3 La (1 at 2.43, 1 at 2.67 and 1 at 2.88 Å)", "O3": "1 Co at 1.90 Å, 1 Ca at 2.25 Å and 3 La (1 at 2.44, 1 at 2.65 and 1 at 2.85 Å)"}, "shortest_distances_of_other_pairs_Å": {"La–Co": 3.28, "Ca–La": 3.29, "La–La": 3.91}, "lowest_mixture_of_other_formulas": [{"formula": "LaCoO3", "space_group": "R-3c", "share_of_atoms": 0.5, "formation_energy_eV_per_atom": -2.546, "structure_is_from": "the Materials Project"}, {"formula": "La2O2(O2)", "space_group": "C2/m", "share_of_atoms": 0.3, "formation_energy_eV_per_atom": -3.24, "structure_is_by_analogy": true}, {"formula": "CaO", "space_group": "Fm-3m", "share_of_atoms": 0.2, "formation_energy_eV_per_atom": -3.293, "structure_is_from": "the Materials Project"}], "energy_above_that_mixture_meV_per_atom": 36}, "structure": {"cell": {"a": 5.622, "b": 5.716, "c": 9.727, "beta": 124.57}, "sites": [["Ca", "2a", 0, 0, 0], ["La", "4e", 0.2626, 0.0444, 0.7504], ["Co", "2d", 0.5, 0, 0.5], ["O", "4e", 0.1824, 0.0287, 0.2733], ["O", "4e", 0.2786, 0.6882, 0.0465], ["O", "4e", 0.3678, 0.2304, 0.0521]], "relaxed_in": "r²SCAN+U (U = 2.3 eV on Co)", "before_relaxation": {"source": "a calculated one from the Open Quantum Materials Database", "space_group": "P2_1/c", "cell": {"a": 5.634, "b": 5.645, "c": 9.691, "beta": 124.56}, "sites": [["Ca", "2a", 0, 0, 0], ["La", "4e", 0.2637, 0.0424, 0.752], ["Co", "2d", 0.5, 0, 0.5], ["O", "4e", 0.1785, 0.0247, 0.2726], ["O", "4e", 0.2849, 0.692, 0.0503], ["O", "4e", 0.3659, 0.229, 0.0518]]}}, "notes_on_the_results": {"notes": ["The lowest orders that were compared lie within 1 meV per magnetic atom of each other, so in this method the crystal would order only below about 10 K, if at all, unless other pairs of spins couple more strongly.", "Through its 6 O, Ca shares faces with 2 La, edges with 4 La, and corners with 2 La and 6 Co. Through its 8 O, La shares faces with 1 Ca and 1 Co, edges with 2 Ca, 4 La and 2 Co, and corners with 1 Ca, 6 La and 1 Co. Through its 6 O, Co shares faces with 2 La, edges with 4 La, and corners with 6 Ca and 2 La.", "Another structure of this formula, one from the Materials Project in space group R-3, lies 8 meV per atom above the crystal.", "The magnetic order is undecided, since the lowest states are too close to rank with confidence.", "The gap depends on the order: in r²SCAN+U and on the same k-points, another state, with opposed spins and no net moment, has a gap that is 0.06 eV wider.", "Occupations of the d shells' natural orbitals, out of 1 for each spin, with U = 2.3 eV on Co: Co, majority 1.00 × 2, 0.99, 0.54 × 2 and minority 1.00, 0.99, 0.41, 0.40, 0.16.", "The electrons with a U may settle in several states, and this is the lowest that a search found in this cell.", "The band gap runs from the top of the valence bands at the zone-boundary point k = (0.5, 0, 0) in the minority spin to the bottom of the conduction bands at the zone-boundary point k = (0.5, 0.5, −0.5) in the other. The least direct gap within one spin lies at the zone-boundary point k = (0.5, 0, 0). Here k is in the reciprocal axes of the conventional cell."]}, "run_times": {"relaxation_and_ground_state": ["The learned potential PET-OMat, first guess at the structure, which DFT may not use (20 atoms): 11 s on 4 vCPUs (AMD EPYC).", "r²SCAN+U single point, 10 runs (20 atoms): from 12 s (36 k-points, light settings) to 36 s (36 k-points, spin-polarised) on 4 vCPUs (AMD EPYC), summing to 3.7 min.", "r²SCAN+U single point, 19 runs (spin-polarised): from 9 s (20 atoms, 36 k-points, light settings) to 72 s (40 atoms, 80 k-points) on 16 vCPUs (AMD EPYC), summing to 7.1 min.", "r²SCAN+U relaxation, 3 runs (20 atoms, spin-polarised): from 19 s (36 k-points, 6 steps) to 26 s (72 k-points, 7 steps) on 16 vCPUs (AMD EPYC), summing to 65 s.", "r²SCAN+U search for the lowest filling of the orbitals, 2 runs (20 atoms, 12 k-points, spin-polarised, light settings): 20 s to 8.1 min each on 4 vCPUs (AMD EPYC).", "r²SCAN+U single point with band energies, 3 runs (20 atoms, 160 k-points, spin-polarised): from 21 s (bands at 10 k-points) to 37 s (bands at 97 k-points) on 16 vCPUs (AMD EPYC), summing to 87 s.", "Together these used 3.4 vCPU-hours."]}}